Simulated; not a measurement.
{"formula": "CeRu4Sn6", "space_group": "I-42m", "property": "electric field gradients and quadrupole couplings", "method": {"name": "r²SCAN", "program": "dft", "known_error": "In our tests on 74 crystals, none a known magnet or with a U, 83 quadrupole couplings lay typically 10% from the measured ones, but small ones can be far off, and in four salts with nearly degenerate d orbitals Fe's Mössbauer splittings were mostly 1.6 to 3 times too large."}, "notes": ["The gradients are for atoms at rest. Vzz is the tensor's principal value of largest size. A coupling is the size of eQVzz/h, for the isotope's tabulated quadrupole moment Q (Stone, IAEA, INDC(NDS)-0833, 2021). A site's number counts its element's sites in the structure's order.", "Spin–orbit coupling is left out, which can move the gradients at and beside Ce and Sn. In our tests it moved some heavy elements' by next to nothing, and Bi's in Bi₂Se₃ by over half.", "The gradients are those of the magnetic state, whose order, uneven filling of the orbitals or slight distortion can give a site a gradient or an asymmetry that the structure's symmetry forbids. Where it makes a site's atoms differ, the largest is given. An NQR line leaves out the hyperfine field of that order, which would split it.", "The remaining notes are on the crystal's structure and ground state.", "r²SCAN leaves the 4f electron of trivalent Ce at the Fermi level, which can make an insulator a metal. A partly filled 4f shell has several states in r²SCAN, and a calculation can end in one that is up to 0.1 eV per atom above the lowest.", "r²SCAN can give a metal moments that are too large, or that the real one lacks, and can choose the wrong order."], "caution": "Some of these results are doubtful; see the notes after them.", "values": {"sites": {"Ce": {"Vzz_1e21_V_per_m2": null}, "Ru": {"Vzz_1e21_V_per_m2": 4.92, "asymmetry": 0.0, "Vzz_axis": "at 90° to its shortest bond (to Sn)", "isotope": "101Ru", "quadrupole_coupling_size_MHz": 54.7, "highest_NQR_line_MHz": 16.4}, "Sn1": {"Vzz_1e21_V_per_m2": 23.9, "asymmetry": 0.62}, "Sn2": {"Vzz_1e21_V_per_m2": -26.9, "asymmetry": 0.1}}}, "structure": {"cell": {"a": 6.892, "c": 9.803}, "sites": [["Ce", "2a", 0, 0, 0], ["Ru", "8i", 0.1747, 0.1747, 0.4223], ["Sn", "4c", 0, 0.5, 0], ["Sn", "8i", 0.1755, 0.1755, 0.7042]], "relaxed_in": "r²SCAN", "starting_structure": "a calculated one from the Materials Project"}, "ground_state": {"method": "r²SCAN", "program": "dft", "energy_above_hull_meV_per_atom": 0, "magnetic_order": "antiferromagnetic"}, "notes_on_the_results": {"notes": ["In 10²¹ V/m², Vzz comes out as +10.3 (asymmetry 0.00) at Ce. That isn't given as a value, since the f shell may be partly filled, and this calculation can't be relied on for which of its orbitals are filled.", "Among the atoms of Ru, Vzz lies along 4 different directions.", "By Löwdin's projections, Ru's d orbitals hold 7.59 electrons, and dxy + dx²−y² − (dxz + dyz)/2 − dz² is −0.05, with z along the axis of Vzz. These counts move charge from anions to cations, so they compare only between sites with like neighbours, and to about 0.03 electron. A positive imbalance makes Vzz more positive, but uneven p orbitals, which aren't counted, often outweigh it.", "At Sn1 and Sn2, a coarser mesh of k-points may change the gradient by up to a quarter, or by 0.04 × 10²¹ V/m² where it is small."]}, "run_times": {"this_property": ["r²SCAN single point with electric field gradients, 2 runs (22 atoms, spin-polarised): 2.3 min (245 k-points) and 3.4 min (392 k-points) on 16 vCPUs (AMD EPYC).", "r²SCAN single point (22 atoms, 200 k-points, spin-polarised): 1.9 min on 16 vCPUs (AMD EPYC).", "Together these used 2.0 vCPU-hours."]}}